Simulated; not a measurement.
{"formula": "SiC", "space_group": "P6_3mc", "property": "phonon spectrum", "method": {"name": "harmonic phonons by finite displacements in r²SCAN", "program": "Our DFT code for the forces and phonopy 4.13 for the interpolation, with our own scripts for the force constants and sums", "known_error": "In our tests of r²SCAN on insulators without moments, the highest optical frequency at Γ, without any longitudinal shift, was typically 1.3% from the measured one (91 crystals) and the entropy at 298 K 1.2% (62), with nine in ten within about 6 and 4%, but one soft polar mode was 30% too low."}, "notes": ["The force constants are from frozen waves at 12 distinct wavevectors, on a superlattice that is at least 12 Å across.", "The LO–TO splitting is from Born charges and ε∞ found by perturbation theory in our DFT code with r²SCAN.", "The optical frequencies at Γ are without the shift of the longitudinal modes.", "The sums over the modes are given whether or not the crystal survives to each temperature, and leave out anharmonicity and thermal expansion.", "An instability between the calculated wavevectors could be missed, as could a weak one to a uniform strain.", "The Debye temperature is that of a Debye spectrum with the same mean frequency, and can lie far from the usual one, which rests on the sound waves.", "The dispersion's lines are in the reciprocal axes of the conventional cell, and run from Γ up to the wave that doubles the primitive cell. A point with * is interpolated, which is least sure for the lowest branches, and can make a real mode imaginary. At ζ = 0 the longitudinal modes have their shift for that direction.", "The remaining notes are on the crystal's structure and ground state.", "The gap in r²SCAN is typically 20 to 30% too narrow, by our tests."], "caution": "The crystal's structure or ground state is in some doubt; see the notes after the results.", "values": {"has_imaginary_modes": false, "highest_frequency_cm-1": 979, "optical_frequencies_at_gamma_cm-1": [271, 271, 605, 764, 764, 773, 802, 802, 846], "highest_longitudinal_frequency_at_gamma_cm-1": 979, "frequencies_at_zone_boundary_cm-1": {"A": [203, 203, 203, 203, 406, 406, 782, 782, 782, 782, 922, 922], "M": [271, 352, 376, 448, 557, 564, 754, 764, 776, 791, 851, 865], "L": [335, 335, 336, 336, 614, 614, 768, 768, 790, 790, 840, 840]}, "dispersion_cm-1": {"(ζ, 0, 0)": {"ζ = 0": [0, 0, 0, 271, 271, 605, 764, 764, 773, 802, 846, 979], "ζ = 1/8*": [110, 115, 197, 294, 335, 584, 763, 768, 775, 800, 850, 968], "ζ = 1/4": [207, 217, 339, 364, 443, 545, 759, 761, 779, 790, 861, 940], "ζ = 3/8*": [257, 308, 368, 463, 493, 560, 751, 762, 780, 782, 858, 898], "ζ = 1/2": [271, 352, 376, 448, 557, 564, 754, 764, 776, 791, 851, 865]}, "(ζ, ζ, 0)": {"ζ = 0": [0, 0, 0, 271, 271, 605, 764, 764, 773, 802, 846, 979], "ζ = 1/6*": [247, 270, 377, 384, 450, 535, 756, 764, 779, 798, 858, 924], "ζ = 1/4": [344, 370, 443, 453, 473, 535, 741, 755, 802, 809, 846, 877], "ζ = 1/3*": [409, 409, 424, 482, 501, 501, 745, 745, 815, 815, 840, 862], "ζ = 1/2": [271, 352, 376, 448, 557, 564, 754, 764, 776, 791, 851, 865]}, "(0, 0, ζ)": {"ζ = 0": [0, 0, 0, 271, 271, 605, 764, 764, 802, 802, 846, 970], "ζ = 1/8*": [58, 58, 110, 267, 267, 589, 766, 766, 801, 801, 855, 967], "ζ = 1/4": [114, 114, 216, 255, 255, 546, 769, 769, 796, 796, 875, 958], "ζ = 3/8*": [162, 162, 233, 233, 316, 484, 775, 775, 790, 790, 899, 943], "ζ = 1/2": [203, 203, 203, 203, 406, 406, 782, 782, 782, 782, 922, 922]}}, "density_of_states": {"bin_width_cm-1": 50, "percent_of_modes": [0, 0, 1, 1, 2, 6, 10, 8, 7, 3, 5, 6, 1, 0, 3, 26, 7, 10, 3, 1]}, "mean_frequency_cm-1": 602, "mean_frequency_by_element_cm-1": {"Si": 469, "C": 735}, "debye_temperature_of_the_mean_frequency_K": 1155, "widest_gap_cm-1": 122, "branch_groups": [{"branches": 6, "range_cm-1": [0, 614], "kinetic_energy_percent": {"Si": 83, "C": 17}}, {"branches": 4, "range_cm-1": [736, 815], "kinetic_energy_percent": {"C": 82, "Si": 18}}, {"branches": 2, "range_cm-1": [840, 979], "kinetic_energy_percent": {"C": 87, "Si": 13}}], "zero_point_energy_meV_per_atom": 111.9, "vibrational_free_energy_meV_per_atom": {"50 K": 112, "100 K": 112, "200 K": 110, "298 K": 103, "600 K": 58, "1000 K": -51}, "vibrational_entropy_J_per_K_mol_atoms": {"50 K": 0.1, "100 K": 0.7, "200 K": 3.9, "298 K": 8.1, "600 K": 20.3, "1000 K": 31.6}, "isochoric_heat_capacity_J_per_K_mol_atoms": {"50 K": 0.2, "100 K": 2.1, "200 K": 8.0, "298 K": 13.2, "600 K": 20.7, "1000 K": 23.3}, "isochoric_specific_heat_at_298_K_J_per_g_K": 0.661, "mean_on_site_force_constant_N_per_m": {"Si": 420, "C": 405}, "rms_displacement_along_one_axis_at_298_K_Å": {"Si": 0.049, "C": 0.054}, "rms_displacement_along_one_axis_at_0_K_Å": {"Si": 0.039, "C": 0.047}, "rms_displacement_by_axis_at_298_K_Å": {"Si": {"c": 0.05, "perpendicular to c": 0.049}, "C": {"c": 0.054, "perpendicular to c": 0.054}}}, "measured": ["Measured on SiC (3C, F-43m): Debye temperature 1200 K (300 K).", "Measured on SiC (phase not stated): Debye temperature 1200 K (298 K).", "Measured on SiC (phase not stated): heat capacity 26.8 J/(mol K) (298 K).", "Measured on SiC (α, P63mc): heat capacity 27 J/(mol K) (pressureless-sintered dense commercial ceramic).", "Measured on SiC (α, P63mc): heat capacity 26.8 J/(mol K) (ceramic, sintered, 3.10 g/cm3).", "Measured on SiC (3-layer polytype, F-43m): highest zone-centre phonon 795 cm⁻¹ (Raman).", "Measured on SiC (phase not stated): standard entropy 16.61 J/(mol K) (298.15 K).", "Measured on SiC (phase not stated): standard entropy 16.61 J/(mol K), or 8.305 J/(K·mol of atoms) (298.15 K).", "Measured on SiC (6-layer polytype, P63mc): standard entropy 16.5 J/(mol K) (298.15 K, evaluated compilation).", "Measured: zone-centre LO phonon 968 cm⁻¹ (2H, 298 K, A1, Raman scattering).", "Measured: zone-centre LO phonon 968 cm⁻¹ (2H, A1, axial optic, Raman spectroscopy).", "Measured: zone-centre LO phonon 968 cm⁻¹ (2H, 298 K)."], "structure": {"cell": {"a": 3.075, "c": 5.048}, "sites": [["Si", "2b", "1/3", "2/3", 0], ["C", "2b", "1/3", "2/3", 0.3758]], "relaxed_in": "r²SCAN", "starting_structure": "a measured one from the Crystallography Open Database"}, "ground_state": {"method": "r²SCAN", "program": "our DFT code", "energy_above_hull_meV_per_atom": 0, "magnetic_order": "none"}, "repeats": [{"of": "harmonic phonons", "report": ["VASP repeated the harmonic phonons with r²SCAN, on our DFT code's structure, at all its wavevectors. The Born charges and ε∞ are our DFT code's.", "Stability of the harmonic phonons in r²SCAN: no mode is imaginary at the wavevectors that were calculated, and the interpolation finds none between them, though it can miss a weak instability to a uniform strain.", "At Γ the optical modes are at 271 (×2), 603, 763 (×2), 772, 801 (×2) and 846 cm⁻¹. That is without the field of a longitudinal wave, with which the highest is 978 cm⁻¹. No mode elsewhere is higher.", "On the zone's boundary, where a wave doubles the cell, the lowest mode at each point is 203 cm⁻¹ at A, 271 cm⁻¹ at M and 336 cm⁻¹ at L. The softest has 72% of its kinetic energy on Si and 28% on C, and moves the atoms mostly perpendicular to c.", "Branches, with each element's share of their kinetic energy: 6 from 0 to 613 cm⁻¹ (84% Si, 16% C); 4 from 734 to 814 cm⁻¹ (82% C, 18% Si); 2 from 839 to 978 cm⁻¹ (87% C, 13% Si). The widest gap between them spans 121 cm⁻¹. The lowest gap runs from 613 to 734 cm⁻¹, and the frequency of its upper edge is 1.20 times that of its lower edge.", "The mean frequency is 601 cm⁻¹. By element it is 468 for Si and 734 for C. At 298 K the root-mean-square displacement along one axis, averaged over all directions, is 0.049 Å for Si and 0.054 Å for C.", "The zero-point energy is 111.8 meV per atom, and the vibrational free energy, with it, is 103 meV per atom at 298 K, 58 at 600 K and −51 at 1000 K. At 298 K the entropy is 8.1 and the heat capacity at constant volume 13.3 J/(K·mol of atoms), which is 53% of 3R. These leave out anharmonicity and thermal expansion.", "For this check both codes moved the atoms by about 0.025 Å, and not the first run's 0.003, so our test by energy that the electrons kept their state is looser. VASP's energy at rest isn't tested, since the codes' energies can't be compared.", "VASP repeated the forces on our DFT code's structure."], "run_times": {"this_calculation": ["Our DFT code, r²SCAN single point, 4 runs (4 atoms, 1,152 k-points): 15 to 16 s each on 4 vCPUs (AMD EPYC), summing to 63 s.", "Our DFT code, r²SCAN single point, 44 runs: from 6 s (8 atoms, 576 k-points) to 16 s (16 atoms, 288 k-points) on 16 vCPUs (AMD EPYC), summing to 7.7 min.", "phonopy, phonon spectrum and thermal properties from given force constants (4 atoms): 2 s on 4 vCPUs (AMD EPYC)."]}}], "notes_on_the_results": {"notes": ["The zone's boundary is listed only where a wave doubles the cell. The softest mode there has 72% of its kinetic energy on Si and 28% on C, and moves the atoms mostly perpendicular to c.", "The remaining notes are on the crystal's structure and ground state.", "Another structure of this formula is level with the crystal within the error of its estimate. The estimate rests on a stored DFT result in VASP's r²SCAN, shifted by a fit to the scale of our DFT code's r²SCAN. Only the shift depends on a structure that a learned potential relaxed."]}, "run_times": {"this_property": ["Our DFT code, r²SCAN single point, 5 runs (4 atoms, 1,152 k-points): 6 to 11 s each on 4 vCPUs (AMD EPYC), summing to 45 s.", "Our DFT code, r²SCAN single point, 44 runs: from 5 s (8 atoms, 576 k-points) to 17 s (16 atoms, 288 k-points) on 16 vCPUs (AMD EPYC), summing to 7.2 min.", "Our DFT code, r²SCAN DFPT permittivity and Born charges with their ground state (4 atoms, 320 k-points, further k-points of its own for the field's response): 9 s on 4 vCPUs (AMD EPYC).", "phonopy, phonon spectrum and thermal properties from given force constants (4 atoms): 2 s on 4 vCPUs (AMD EPYC).", "phonopy, phonon density of states from given force constants (4 atoms): 1 s on 4 vCPUs (AMD EPYC).", "phonopy, phonon dispersion from given force constants (4 atoms): 1 s on 4 vCPUs (AMD EPYC).", "Together these used 2.0 vCPU-hours."]}}